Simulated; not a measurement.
{"formula": "Mn23FeO32", "space_group": "P-1", "property": "Bader charges", "method": {"name": "r²SCAN+U (U = 1.7 eV on Mn and 2.5 eV on Fe), with Bader's analysis of the density", "program": "our DFT code", "known_error": "In our tests on over 100 crystals, our DFT code's and VASP's mean charges of an element differed by 0.01 e in the median, and by about 0.3 e at most, in perchlorates, where our DFT code's match a calculation with all the electrons."}, "notes": ["Sites are numbered by element in the order of the structure's list, and are given only where an element's atoms differ by 0.05 e or more.", "A Bader charge is not an oxidation state: in a salt it's usually smaller, and in an alloy it also counts how the atoms share the space.", "Our own script averages the atoms' charges, and gives any maximum of the density on a bond between two like atoms of a non-metal or metalloid to those atoms.", "The remaining notes are on the crystal's structure and ground state.", "In our tests on oxides, the gap in r²SCAN with a U missed measured ones by 0.5 eV on average, and was about as often too wide as too narrow.", "r²SCAN+U can choose the wrong magnetic order, or give one to a crystal that really has none."], "caution": "The crystal's structure or ground state is in some doubt; see the notes after the results.", "values": {"mean_charges_e": {"Mn": 1.71, "Fe": 1.88, "O": -1.29}, "charges_of_unlike_sites_e": {"Mn1": 1.81, "Mn2": 1.81, "Mn3": 1.8, "Mn4": 1.52, "Mn5": 1.52, "Mn6": 1.81, "Mn7": 1.81, "Mn8": 1.8, "Mn9": 1.8, "Mn10": 1.81, "Mn11": 1.53, "Mn12": 1.81, "Mn13": 1.52}, "mean_basin_volumes_Å3": {"Mn": 9.4, "Fe": 7.7, "O": 12.8}}, "structure": {"cell": {"a": 6.258, "b": 10.276, "c": 10.28, "alpha": 105.17, "beta": 94.78, "gamma": 94.48}, "sites": [["Mn", "1a", 0, 0, 0], ["Mn", "1e", 0.5, 0.5, 0], ["Mn", "1f", 0.5, 0, 0.5], ["Mn", "2i", 0.0014, 0.5645, 0.1872], ["Mn", "2i", 0.0019, 0.9382, 0.312], ["Mn", "2i", 0.0066, 0.7477, 0.7478], ["Mn", "2i", 0.2442, 0.2508, 0.5038], ["Mn", "2i", 0.2489, 0.2501, 0.0008], ["Mn", "2i", 0.2516, 0.7507, -0.0009], ["Mn", "2i", 0.2548, 0.7507, 0.4994], ["Mn", "2i", 0.4913, 0.4357, 0.3138], ["Mn", "2i", 0.4989, 0.2504, 0.7513], ["Mn", "2i", 0.5013, 0.9373, 0.8115], ["Fe", "1g", 0, 0.5, 0.5], ["O", "2i", 0.0054, 0.1294, 0.8937], ["O", "2i", 0.0046, 0.1438, 0.3794], ["O", "2i", 0.01, 0.6425, 0.8769], ["O", "2i", 0.012, 0.6327, 0.3905], ["O", "2i", 0.2139, 0.3729, 0.3862], ["O", "2i", 0.2263, 0.1296, 0.1163], ["O", "2i", 0.229, 0.8651, 0.8777], ["O", "2i", 0.2395, 0.6311, 0.6159], ["O", "2i", 0.2708, 0.135, 0.6232], ["O", "2i", 0.2718, 0.372, 0.8864], ["O", "2i", 0.2733, 0.6356, 0.1205], ["O", "2i", 0.2743, 0.8723, 0.3847], ["O", "2i", 0.4888, 0.3574, 0.6231], ["O", "2i", 0.4902, 0.3723, 0.1082], ["O", "2i", 0.4945, 0.8571, 0.1203], ["O", "2i", 0.4991, 0.8703, 0.6062]], "relaxed_in": "r²SCAN+U (U = 1.7 eV on Mn and 2.5 eV on Fe)", "starting_structure": "a calculated one from the Materials Project"}, "ground_state": {"method": "r²SCAN+U", "program": "our DFT code", "energy_above_hull_meV_per_atom": 3, "magnetic_order": "ferrimagnetic"}, "notes_on_the_results": {"notes": ["The remaining notes are on the crystal's structure and ground state.", "In its magnetic order, a distortion shifts atoms by up to 0.01 Å, which is averaged out in the structure that is given."]}, "run_times": {"this_property": ["Our DFT code, r²SCAN+U single point with Bader charges (56 atoms, 90 k-points, spin-polarised): 18 min on 16 vCPUs (AMD EPYC)."]}}